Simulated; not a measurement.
{"material": "amorphous Nb₀.₈Hf₀.₂O₂.₀₆N₀.₂₃ on GaN", "family": "amorphous insulators on GaN and silicon carbide", "design": {"channel": "GaN", "host": "Nb", "guest": "Hf", "share": 0.2, "nitrogen": 0.1}, "what": "band alignment of amorphous Nb₀.₈Hf₀.₂O₂.₀₆N₀.₂₃ on GaN(0001)", "method": "The line-up is the mean of 10 stacks in r²SCAN, and the insulator's edges are the median of 6 vibrating cells in dielectric-dependent PBE0. All were quenched with the learned potential PET-MAD. The channel's edges are HSE06's, with spin–orbit coupling. The code is our DFT code, but for the channel's lattice and spin–orbit shift and the permittivity, which are VASP's. The interfaces are abrupt, with no interlayer. A stack has a gap if r²SCAN gives it over 0.3 eV at its one k-point. The others are averaged in, and the barriers are unsound if they are the majority. The optical permittivity is from r²SCAN in VASP.", "check_against_measurements": {"summary": "Barriers for holes were compared with 18 photoemission values from three groups, mostly of simple oxides on GaN. A change of insulator within one group's values was 0.63 eV off, against 1.03 eV for predicting no change, but among the metal oxides alone it was hardly better than predicting no change. Barriers for electrons failed the same check (1.6 eV off, no better than no change), and oxynitrides, the interface's own dipole and the other properties are unchecked.", "properties": {"barrier for holes": {"bar": "missed, with an error in a change of 0.63 eV, where 0.5 was allowed and predicting no change gives 1.03", "least_change_taken_as_resolved": "0.65 eV"}}, "failed": {"barrier for electrons": "an error in a change of 1.63 eV, against a bar of 0.50 and 1.60 for predicting no change"}}, "known_limit": "Against 12 measured cases on GaN and SiC, ten of this method's conduction edges were within about 0.8 eV, as often high as low. MgO's was about 3 eV too low, and that of an oxide of Al and Ti 1.5 eV too high. So a change in the barrier for electrons between insulators was no better than predicting none.", "caveats": ["By our own rule, a cell is partly crystallised if its cations' strongest Bragg peak is over half a perfect crystal's. Glassy ones have 0.15 to 0.4 of it, and some lie between.", "The hybrid's gaps of these glasses can miss those of real films by about 2 eV either way. Silica's is 9.9 eV against a measured 8.9 (Afanas'ev and Stesmans, 2000), and MgO's barriers on GaN are 2.3 eV for holes and 0.1 for electrons, against a measured 1.2 and 2.8 (Supardan and colleagues, 2019)."], "percent_of_stacks_with_a_gap": 80.0, "channel_gap_ev": 3.154, "values": {"electron_barrier_ev": 0.46, "hole_barrier_ev": 0.671, "insulator_gap_ev": 4.285}, "standard_errors_of_sampling": {"electron_barrier_ev": 0.11, "hole_barrier_ev": 0.088, "insulator_gap_ev": 0.073}, "partly_crystallised_but_counted_with_the_rest": {"stacks": "0 of 10", "cells_of_the_glass": "0 of 6"}, "definitions": "The barrier for holes is the channel's valence edge less the insulator's, and that for electrons is the insulator's conduction edge less the channel's. By our own rule, the glass's valence edge passes over one filled level for every 20 anions, which in oxides usually puts it 0.2 to 0.7 eV under the highest, and with nitrogen can put it further. Its conduction edge passes over up to as many empty levels that are spread over fewer than ten atoms.", "run_times": ["r²SCAN and HSE06 on the channel's crystal in our DFT code (4 atoms): 11 s on 16 vCPUs (Intel Xeon).", "melt, quench and vibrations of the glass with PET-MAD, 6 runs (99 atoms): 2,273 to 2,550 s each on 4 vCPUs (AMD EPYC).", "r²SCAN relaxation of the glass in our DFT code, 6 runs (99 atoms): 196 to 606 s each on 16 vCPUs (AMD EPYC, Intel Xeon).", "levels of the glass in our DFT code, once with HSE06 and twice with dielectric-dependent PBE0, 6 runs (99 atoms): 346 to 867 s each on 16 vCPUs (AMD EPYC, Intel Xeon).", "melt and quench of the insulator on the channel with PET-MAD, 10 runs (275 atoms): 604 to 2,128 s each on 16 vCPUs (AMD EPYC, Intel Xeon).", "r²SCAN relaxation of the stack in our DFT code, 10 runs (365 atoms): 422 to 1,528 s each on 16 vCPUs (AMD EPYC, Intel Xeon)."]}